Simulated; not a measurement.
{"formula": "Dy2AuAl6Si4", "space_group": "R-3m", "property": "orbital make-up of the electronic states", "method": {"name": "r²SCAN, with Löwdin's projections of the states", "program": "our DFT code", "known_error": "In our tests on 61 crystals, our DFT code and VASP agreed within 0.05 eV on a centre and 1 point on a share nine times in ten, but another choice of orbitals often changes a share by 10 to 60% of itself, and typically moves a centre by 0.1 eV, or by 0.3 for an early metal's d and 0.7 for a metal's p."}, "notes": ["Our DFT code projects the states on free atoms' orbitals, made orthogonal by Löwdin's method, and our own script averages over energy, so counts and shares are approximate.", "A shell's centre is the mean energy of the middle 80% of its filled states, over all its element's atoms, and its marks are the means around their 10% and 90% points. Its count includes its share of the bonds, so a formally empty shell has one too.", "Energies are from the Fermi level, and states are counted down to −12 eV, or −17 for Dy 5d, Al 3p and Si 3p. A shell may have gaps between its marks, so its centre is a mean and needn't be a level. Weight in a distant band can pull a mark far out, and the centre too.", "Densities of states are of both spins, and are converged to about 5%, except beside narrow peaks and in dips. Those at the Fermi level are averaged over about 0.1 eV, so beside a steep edge they take in its tail.", "The rest of the states lies in shells that aren't named, such as most elements' outer s, or in no orbital, as between the atoms. Most metals' empty p shells aren't projected on, so their neighbours' counts and shares take in part of that weight.", "The d shell of Dy is wide enough to take in part of the neighbours' states, so its weight in the filled states and at the Fermi level can be too high.", "These states are calculated without spin–orbit coupling, which would split Au 5d.", "The remaining notes are on the crystal's structure and ground state.", "Dy is calculated as trivalent, with its 4f electrons held in the core, so their moment and levels are left out. Its PAW file is pslibrary's, regenerated with an added f projector that was set by agreement with VASP.", "The ground state's values with spin–orbit coupling are our DFT code's without it, plus the changes that VASP finds in r²SCAN, since our DFT code can't add it with our PAW files that hold 4f electrons in the core."], "structure": {"cell": {"a": 4.179, "c": 50.357}, "sites": [["Dy", "6c", 0, 0, 0.4343], ["Au", "3a", 0, 0, 0], ["Al", "6c", 0, 0, 0.0516], ["Al", "6c", 0, 0, 0.1852], ["Al", "6c", 0, 0, 0.317], ["Si", "6c", 0, 0, 0.1352], ["Si", "6c", 0, 0, 0.2661]], "relaxed_in": "r²SCAN", "starting_structure": "a measured one from the Crystallography Open Database"}, "values": {"filled_shells": {"Dy 5d": {"electrons_per_atom": 2.2, "centre_eV": -3.08, "lower_mark_eV": -7.6, "upper_mark_eV": -0.6}, "Au 5d": {"electrons_per_atom": 9.5, "centre_eV": -6.9, "lower_mark_eV": -7.7, "upper_mark_eV": -5.5}, "Al 3p": {"electrons_per_atom": 2.0, "centre_eV": -4.72, "lower_mark_eV": -9.5, "upper_mark_eV": -1.4}, "Si 3p": {"electrons_per_atom": 3.2, "centre_eV": -3.49, "lower_mark_eV": -6.4, "upper_mark_eV": -1.5}}, "states_at_the_fermi_level_per_eV_per_atom": 0.21, "mean_states_per_eV_per_atom_in_ranges_from_the_fermi_level": {"−1.5 to 0 eV": 0.22, "−0.3 to 0 eV": 0.2, "0 to 0.3 eV": 0.25, "0 to 1.5 eV": 0.4}, "shares_at_the_fermi_level_percent": {"Dy 5d": 37, "Al 3p": 25, "Si 3p": 16, "Au 5d": 1, "the rest": 22}, "states_at_the_fermi_level_per_eV_per_atom_of_its_element": {"Dy 5d": 0.51, "Au 5d": 0.023, "Al 3p": 0.12, "Si 3p": 0.11}}, "ground_state": {"method": "r²SCAN", "program": "our DFT code", "energy_above_hull_meV_per_atom": 0, "magnetic_order_without_4f_moments": "none"}, "notes_on_the_results": {"notes": ["Within 1.5 eV of the Fermi level the density of states, per eV and atom and averaged over about 0.1 eV, is highest (0.63) at the upper end of that range. Within 1.5 eV of the Fermi level it is lowest (0.19) at −0.80 eV."]}, "run_times": {"this_property": ["Our DFT code, r²SCAN single point with density of states (13 atoms, 10×10×10 k-mesh, 18×18×18 k-mesh for the density of states): 50 s on 16 vCPUs (AMD EPYC)."]}}